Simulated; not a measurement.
{"formula": "La2CuPN", "space_group": "P2_1/m", "property": "orbital make-up of the electronic states", "method": {"name": "r²SCAN, with Löwdin's projections of the states", "program": "our DFT code", "known_error": "In our tests on 61 crystals, our DFT code and VASP agreed within 0.05 eV on a centre and 1 point on a share nine times in ten, but another choice of orbitals often changes a share by 10 to 60% of itself, and typically moves a centre by 0.1 eV, or by 0.3 for an early metal's d and 0.7 for a metal's p."}, "notes": ["Our DFT code projects the states on free atoms' orbitals, made orthogonal by Löwdin's method, and our own script averages over energy, so counts and shares are approximate.", "A shell's centre is the mean energy of the middle 80% of its filled states, over all its element's atoms, and its marks are the means around their 10% and 90% points. Its count includes its share of the bonds, so a formally empty shell has one too.", "What a shell has below the lowest energy that is counted, as in the 2s bands of N, O and F, is left out, so its count can be short.", "Energies are from the Fermi level, and states are counted down to −12 eV. A shell may have gaps between its marks, so its centre is a mean and needn't be a level. Weight in a distant band can pull a mark far out, and the centre too.", "Densities of states are of both spins, and are converged to about 5%, except beside narrow peaks and in dips. Those at the Fermi level are averaged over about 0.1 eV, so beside a steep edge they take in its tail.", "The rest of the states lies in shells that aren't named, such as most elements' outer s, or in no orbital, as between the atoms. Most metals' empty p shells aren't projected on, so their neighbours' counts and shares take in part of that weight.", "The d shell of La is wide enough to take in part of the neighbours' states, so its weight in the filled states and at the Fermi level can be too high.", "The f shell of La is empty in the free atom, so its count is mixed in from other states, and its weight in the filled states and at the Fermi level depends much on the projection."], "structure": {"cell": {"a": 6.526, "b": 3.907, "c": 8.276, "beta": 108.16}, "sites": [["La", "2e", 0.198, 0.25, 0.3856], ["La", "2e", 0.2167, 0.25, 0.9631], ["Cu", "2e", 0.5238, 0.25, 0.7462], ["P", "2e", 0.6781, 0.25, 0.3003], ["N", "2e", 0.8383, 0.25, 0.828]], "relaxed_in": "r²SCAN", "starting_structure": "a calculated one from the Alexandria database"}, "values": {"filled_shells": {"La 5d": {"electrons_per_atom": 1.9, "centre_eV": -2.66, "lower_mark_eV": -6.1, "upper_mark_eV": -0.2}, "La 4f": {"electrons_per_atom": 0.2, "centre_eV": -2.49, "lower_mark_eV": -4.7, "upper_mark_eV": -0.5}, "Cu 3d": {"electrons_per_atom": 9.6, "centre_eV": -3.72, "lower_mark_eV": -4.6, "upper_mark_eV": -2.0}, "P 3p": {"electrons_per_atom": 4.0, "centre_eV": -3.08, "lower_mark_eV": -5.0, "upper_mark_eV": -1.5}, "N 2p": {"electrons_per_atom": 4.0, "centre_eV": -3.36, "lower_mark_eV": -4.8, "upper_mark_eV": -1.8}}, "states_at_the_fermi_level_per_eV_per_atom": 0.43, "mean_states_per_eV_per_atom_in_ranges_from_the_fermi_level": {"−1.5 to 0 eV": 0.27, "−0.3 to 0 eV": 0.53, "0 to 0.3 eV": 0.29, "0 to 1.5 eV": 0.45}, "shares_at_the_fermi_level_percent": {"La 5d": 76, "La 4f": 5, "N 2p": 4, "Cu 3d": 3, "P 3p": 3, "the rest": 9}, "states_at_the_fermi_level_per_eV_per_atom_of_its_element": {"La 5d": 0.81, "La 4f": 0.058, "Cu 3d": 0.074, "P 3p": 0.058, "N 2p": 0.085}}, "ground_state": {"method": "r²SCAN", "program": "our DFT code", "energy_above_hull_meV_per_atom": 97, "magnetic_order": "none"}, "notes_on_the_results": {"notes": ["Within 1.5 eV of the Fermi level the density of states, per eV and atom and averaged over about 0.1 eV, is highest (0.66) at +1.15 eV. Within 1.5 eV of the Fermi level it is lowest (0.032) at −0.60 eV."]}, "run_times": {"this_property": ["Our DFT code, r²SCAN single point with density of states (10 atoms, 270 k-points, 1,683-point k-mesh for the density of states): 38 s on 16 vCPUs (AMD EPYC)."]}}